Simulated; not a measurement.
{"material": "amorphous In₅₁Zn₃₉W₁₀ oxide", "family": "amorphous oxide semiconductors", "design": {"base": "In", "second": "Zn", "second_percent": 39, "third": "W", "third_percent": 10, "fourth": null, "fourth_percent": 0}, "nominal_atomic_percent": {"In": 20.77, "O": 59.27, "W": 4.07, "Zn": 15.89}, "method": "One cell of this glass, which learned potentials quenched from the melt and DFT then relaxed. One cell's values scatter about the glass's. Springs kept the hot anions from pairing. So fast a quench leaves more disorder than a real glass has, and the composition may really crystallise or unmix. VASP then calculated the cells in r²SCAN+rVV10 at one k-point, without spin. A cell counts as relaxed if no force is over 0.15 eV/Å. A learned potential proposes how the ions follow a strain or a field, and directions in which it slides are pinned. That can leave one cell's modulus a fifth too high. The moduli are Voigt's averages, an upper bound. Neighbours are counted within 1.32 times the cation's usual distance to its three nearest anions, and their means are over the cations. The mean bond length averages each kind of bond's median. The formation energy is from the elements' crystals and molecules, whose runs had their own cutoff and k-meshes, with no correction. The electrons' responses are plain r²SCAN's. The spectrum is of independent electrons on a finer mesh, with the empty bands raised by HSE06's shift. Tauc's line is fitted where α is 30,000 to 200,000 per cm, and no gap is given where it ends well below the cells' lowest transitions. The index is at 633 nm, from ε∞ in a finite field, with that spectrum's dispersion.", "check_against_measurements": {"summary": "Against measurements on dense films and bulk glasses of oxides and oxynitrides, this method's mean error, and its root-mean-square error in a change, were: density 1% low and 5% (45 cases); Young's modulus 18% low and 21% (29 cases); index 1% high and 3% (34 cases); dielectric constant κ 3% low and 37% (76 cases); Tauc gap 13% low and 23% (31 cases, and 1 with no value). Over amorphous materials of all sorts, they were 1% high and 2% for 50 bond lengths, and 1% high and 13% for 53 coordination numbers. No formation energy or thermal conductivity was compared.", "properties": {"density": {"bar": "met", "least_change_taken_as_resolved": "12%"}, "Young's modulus": {"bar": "missed, with an error in a change of 21% (23% among films), against a bar of 11% and 64% for predicting no change", "least_change_taken_as_resolved": "26%"}, "refractive index": {"bar": "missed, with an error in a change of 4.1% among films, against a bar of 3.5% and 19% for predicting no change", "least_change_taken_as_resolved": "7%"}, "dielectric constant κ": {"bar": "missed, with an error in a change of 37% (45% among films), against a bar of 15% and 90% for predicting no change", "least_change_taken_as_resolved": "57%"}, "mean bond length": {"bar": "missed, with an error in a change of 2.7% among films, against a bar of 2% and 22% for predicting no change", "least_change_taken_as_resolved": "4%"}, "mean coordination number": {"bar": "missed, with an error in a change of 13% (15% among films), against a bar of 10% and 69% for predicting no change", "least_change_taken_as_resolved": "17%"}}}, "atoms_in_the_cell": {"In": 20, "O": 58, "W": 4, "Zn": 16}, "density_g_per_cm3": 6.364, "youngs_modulus_gpa": 88.722, "mean_coordination": 4.975, "mean_bond_length_angstrom": 2.07, "formation_energy_ev_per_atom": -1.76, "bulk_modulus_gpa": 93.093, "shear_modulus_gpa": 33.077, "failures": [], "structure_from_the_learned_potential": {"cubic_cell_side_angstrom": 10.959, "positions_angstrom": {"In": [[6.904, 3.562, 3.348], [10.264, 2.094, 3.736], [6.454, 5.211, 10.558], [1.119, 10.395, 1.006], [1.08, 3.348, 8.826], [1.676, 7.142, 6.189], [1.689, 4.942, 3.918], [1.357, 10.45, 8.199], [7.383, 9.097, 5.54], [2.127, 10.08, 4.444], [9.465, 4.936, 1.429], [10.039, 7.151, 4.203], [5.98, 8.175, 10.191], [8.196, 9.297, 1.611], [10.108, 4.486, 6.745], [4.623, 9.31, 2.611], [3.222, 5.977, 8.923], [6.713, 0.253, 9.396], [4.492, 9.18, 6.84], [9.478, 1.206, 7.076]], "O": [[8.878, 3.249, 2.493], [0.551, 0.474, 4.458], [5.898, 7.604, 6.207], [6.868, 6.699, 9.054], [5.717, 2.063, 2.334], [7.925, 1.562, 10.764], [0.831, 8.457, 7.611], [6.221, 5.396, 4.22], [4.486, 2.078, 7.13], [8.35, 5.072, 7.569], [0.742, 5.349, 8.079], [3.359, 7.416, 7.49], [0.171, 5.69, 5.352], [5.981, 10.483, 6.086], [3.892, 8.938, 4.585], [7.52, 1.472, 7.92], [8.911, 0.56, 2.963], [7.049, 8.081, 3.742], [2.879, 10.694, 2.347], [7.558, 9.61, 10.449], [9.893, 2.696, 5.67], [4.39, 8.802, 0.561], [1.606, 1.627, 7.551], [8.817, 7.584, 5.973], [0.182, 5.974, 2.688], [4.869, 7.136, 2.752], [6.988, 2.081, 4.777], [8.552, 6.025, 3.038], [3.083, 3.947, 8.96], [1.78, 6.784, 10.33], [2.783, 10.592, 6.621], [2.345, 3.314, 5.622], [3.495, 1.111, 4.611], [10.263, 6.749, 0.452], [6.145, 3.348, 9.81], [0.545, 4.344, 0.492], [9.071, 10.357, 5.909], [3.096, 2.85, 1.561], [10.243, 10.681, 8.359], [2.471, 5.777, 1.815], [1.53, 2.068, 10.441], [8.558, 4.706, 10.502], [9.572, 7.873, 8.893], [5.194, 9.657, 8.84], [0.906, 3.295, 3.01], [2.025, 10.196, 10.12], [1.358, 8.388, 1.666], [6.461, 4.928, 1.684], [2.979, 6.024, 5.001], [4.903, 1.04, 10.25], [6.435, 10.25, 2.341], [10.007, 10.181, 0.569], [4.648, 6.284, 10.412], [7.07, 7.406, 1.098], [10.035, 2.908, 8.4], [0.277, 1.378, 1.586], [9.569, 8.776, 3.034], [0.771, 8.467, 4.805]], "W": [[1.374, 2.844, 1.12], [2.951, 1.781, 6.219], [1.014, 6.748, 1.104], [6.767, 6.562, 2.814]], "Zn": [[8.788, 6.173, 9.22], [3.899, 1.452, 2.687], [8.248, 3.026, 9.351], [6.297, 1.408, 6.382], [3.907, 10.312, 10.316], [6.133, 2.177, 0.497], [4.45, 2.654, 9.173], [3.926, 6.813, 1.115], [9.224, 1.052, 1.078], [9.466, 9.558, 9.8], [4.644, 6.882, 4.829], [10.038, 10.217, 4.169], [6.979, 0.738, 3.419], [9.92, 8.835, 7.072], [0.372, 7.095, 8.986], [7.219, 6.458, 6.977]]}}, "structure_relaxed_by_dft": {"cubic_cell_side_angstrom": 10.931, "positions_angstrom": {"In": [[6.891, 3.566, 3.361], [10.224, 2.068, 3.723], [6.426, 5.196, 10.521], [1.11, 10.368, 0.997], [1.073, 3.332, 8.841], [1.697, 7.165, 6.132], [1.691, 4.907, 3.922], [1.352, 10.441, 8.181], [7.367, 9.075, 5.502], [2.131, 10.08, 4.428], [9.435, 4.911, 1.428], [10.004, 7.109, 4.186], [5.949, 8.156, 10.139], [8.175, 9.299, 1.601], [10.111, 4.487, 6.737], [4.609, 9.27, 2.613], [3.188, 5.953, 8.872], [6.696, 0.264, 9.386], [4.49, 9.169, 6.804], [9.466, 1.207, 7.039]], "O": [[8.853, 3.22, 2.479], [0.547, 0.49, 4.514], [5.897, 7.593, 6.204], [6.864, 6.686, 9.023], [5.706, 2.076, 2.357], [7.892, 1.559, 10.74], [0.833, 8.468, 7.548], [6.17, 5.387, 4.215], [4.468, 2.096, 7.109], [8.339, 5.036, 7.556], [0.783, 5.346, 8.066], [3.352, 7.422, 7.473], [0.191, 5.692, 5.349], [5.964, 10.473, 6.018], [3.871, 8.906, 4.587], [7.517, 1.467, 7.901], [8.887, 0.525, 2.955], [7.005, 8.073, 3.714], [2.872, 10.66, 2.333], [7.537, 9.575, 10.416], [9.884, 2.712, 5.649], [4.393, 8.775, 0.558], [1.582, 1.624, 7.538], [8.796, 7.554, 5.956], [0.166, 5.92, 2.687], [4.848, 7.105, 2.733], [7.02, 2.092, 4.785], [8.504, 5.964, 3.072], [3.065, 3.926, 8.978], [1.768, 6.766, 10.309], [2.785, 10.587, 6.606], [2.316, 3.322, 5.608], [3.474, 1.117, 4.585], [10.2, 6.762, 0.507], [6.128, 3.334, 9.777], [0.546, 4.336, 0.476], [9.047, 10.331, 5.891], [3.114, 2.866, 1.525], [10.211, 10.661, 8.341], [2.454, 5.768, 1.839], [1.496, 2.004, 10.433], [8.532, 4.695, 10.476], [9.568, 7.843, 8.868], [5.188, 9.654, 8.797], [0.918, 3.257, 2.999], [2.013, 10.115, 10.089], [1.354, 8.367, 1.678], [6.434, 4.907, 1.675], [2.987, 5.999, 4.99], [4.884, 1.039, 10.249], [6.401, 10.238, 2.321], [9.981, 10.146, 0.572], [4.623, 6.262, 10.36], [7.063, 7.374, 1.082], [10.019, 2.904, 8.378], [0.272, 1.364, 1.605], [9.51, 8.731, 3.035], [0.767, 8.466, 4.745]], "W": [[1.378, 2.838, 1.126], [2.928, 1.779, 6.202], [0.999, 6.725, 1.106], [6.736, 6.547, 2.784]], "Zn": [[8.787, 6.154, 9.206], [3.894, 1.449, 2.662], [8.218, 3.024, 9.302], [6.274, 1.421, 6.374], [3.89, 10.291, 10.305], [6.11, 2.186, 0.518], [4.428, 2.637, 9.164], [3.896, 6.794, 1.092], [9.212, 1.073, 1.067], [9.446, 9.529, 9.774], [4.673, 6.806, 4.839], [10.044, 10.158, 4.16], [6.961, 0.733, 3.432], [9.891, 8.828, 7.04], [0.408, 7.115, 8.932], [7.228, 6.455, 6.976]]}}, "run_times": ["melt and quench on the learned potential PET-MAD-S 1.6 (with VASP's single points, to correct its pressure), 6 runs (96 to 103 atoms): 3,415 to 7,356 s each on 16 vCPUs (AMD EPYC).", "r²SCAN+rVV10 relaxation in VASP, 6 runs (96 to 103 atoms): 1,996 to 10,431 s each on 16 vCPUs (AMD EPYC, Intel Xeon).", "r²SCAN response to a field in VASP, 4 runs (96 to 103 atoms): 2,724 to 4,197 s each on 16 vCPUs (AMD EPYC).", "r²SCAN+rVV10 force constants in VASP, 4 runs (96 to 103 atoms): 1,595 to 3,560 s each on 16 vCPUs (AMD EPYC, Intel Xeon).", "r²SCAN+rVV10 elastic constants in VASP, 6 runs (96 to 103 atoms): 2,681 to 7,682 s each on 16 vCPUs (AMD EPYC, Intel Xeon).", "HSE06 levels in VASP, 4 runs (96 to 103 atoms): 355 to 1,194 s each on 16 vCPUs (AMD EPYC, Intel Xeon).", "r²SCAN optical spectrum in VASP, 4 runs (96 to 103 atoms): 1,071 to 3,653 s each on 16 vCPUs (AMD EPYC, Intel Xeon)."]}